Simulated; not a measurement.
{"formula": "Ga2TeSe2", "space_group": "I4_1md", "property": "second-order optical susceptibility", "method": {"name": "r²SCAN perturbation theory to third order, for the electrons at low frequency with the ions held, on the structure from r²SCAN+rVV10", "program": "The DFT code, with our own scripts for the figures over directions", "known_error": "In our tests on 17 crystals with gaps over 1.5 eV in r²SCAN, a main entry was typically 15% from the one measured with infrared light and at worst 3 times it, in NaNO₂, and small entries were far rougher."}, "notes": ["The response has local fields but no excitons, and keeps r²SCAN's own gap, which is about 2.0 eV on its k-mesh, though a mesh can miss the band edges.", "d is half of χ⁽²⁾, in Voigt's notation with x, y and z along a, b and c. Symmetry, and Kleinman's at low frequency, gives the entries that aren't listed, and all change sign in the inverted crystal.", "A powder's d is Kurtz and Perry's root mean square over orientations, which ignores phase matching. The largest d is a size, without its sign.", "The values leave out spin–orbit coupling.", "The remaining notes are on the crystal's structure and ground state.", "The gap in r²SCAN+rVV10 is typically 20 to 30% too narrow, by our tests.", "With spin–orbit coupling a gap in r²SCAN+rVV10 is usually too narrow, so it needn't be nearer the real one than the gap without."], "values": {"powder_d_pm_per_V": 6.44, "largest_d_with_pump_and_harmonic_polarised_alike_pm_per_V": 15.2, "light_polarised_for_that_d": "along c", "d_pm_per_V": {"d33": 15.2, "d31": -3.85}, "refractive_indices_for_light_polarised": {"across c": 2.568, "along c": 2.478}, "miller_ratio_pm_per_V": 0.04}, "structure": {"cell": {"a": 7.279, "c": 10.672}, "sites": [["Ga", "8b", 0, 0.2252, 0], ["Te", "4a", 0, 0, 0.5994], ["Se", "8b", 0, 0.2497, 0.2256]], "relaxed_in": "r²SCAN+rVV10", "starting_structure": "a calculated one from the Materials Project"}, "ground_state": {"method": "r²SCAN+rVV10", "program": "dft", "energy_above_hull_meV_per_atom": 0, "magnetic_order": "none"}, "notes_on_the_results": {"notes": ["Miller's ratio is the powder's d over the cube of the mean linear susceptibility. The run bounds its own numerical error at 0.02 pm/V in an entry of d."]}, "run_times": {"this_property": ["r²SCAN DFPT Raman tensors and χ⁽²⁾ with their ground state (10 atoms, 4×4×4 k-mesh, further k-points of its own for the field's response): 1.7 min on 16 vCPUs (AMD EPYC)."]}}